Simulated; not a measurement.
{"formula": "CsRh5S8", "space_group": "C2/m", "property": "Bader charges", "method": {"name": "r²SCAN, with Bader's analysis of the density", "program": "our DFT code", "known_error": "In our tests on over 100 crystals, our DFT code's and VASP's mean charges of an element differed by 0.01 e in the median, and by about 0.3 e at most, in perchlorates, where our DFT code's match a calculation with all the electrons."}, "notes": ["Sites are numbered by element in the order of the structure's list, and are given only where an element's atoms differ by 0.05 e or more.", "A Bader charge is not an oxidation state: in a salt it's usually smaller, and in an alloy it also counts how the atoms share the space.", "Our own script averages the atoms' charges, and gives any maximum of the density on a bond between two like atoms of a non-metal or metalloid to those atoms."], "values": {"mean_charges_e": {"Cs": 0.83, "Rh": 0.61, "S": -0.48}, "charges_of_unlike_sites_e": {"S1": -0.46, "S2": -0.58, "S3": -0.41, "S4": -0.48}, "mean_basin_volumes_Å3": {"Cs": 32.7, "Rh": 14.1, "S": 20.6}}, "structure": {"cell": {"a": 18.174, "b": 3.527, "c": 8.685, "beta": 105.73}, "sites": [["Cs", "2a", 0, 0, 0], ["Rh", "2d", 0, 0.5, 0.5], ["Rh", "4i", 0.1599, 0, 0.4728], ["Rh", "4i", 0.2028, 0, 0.8289], ["S", "4i", 0.0778, 0, 0.6349], ["S", "4i", 0.2619, 0, 0.3444], ["S", "4i", 0.323, 0, 0.0162], ["S", "4i", 0.412, 0, 0.6622]], "relaxed_in": "r²SCAN", "starting_structure": "a calculated one from the Alexandria database"}, "ground_state": {"method": "r²SCAN", "program": "our DFT code", "energy_above_hull_meV_per_atom": 0, "magnetic_order": "none"}, "notes_on_the_results": {"notes": ["The remaining notes are on the crystal's structure and ground state.", "At its size, the gap in r²SCAN is typically 20 to 40% too narrow, by our tests, and can be under half the real one."]}, "run_times": {"this_property": ["Our DFT code, r²SCAN single point with Bader charges (14 atoms, 192 k-points): 22 s on 16 vCPUs (Intel Xeon)."]}}